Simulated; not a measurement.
{"formula": "CuInTe2", "space_group": "I-42d", "property": "the electronic permittivity and Born charges in a chosen functional, on the same structure", "method": {"name": "the electrons' response, starting from the crystal as relaxed in r²SCAN+rVV10", "program": "our DFT code", "settings": {"functional": "r2scan"}, "as_run": ["Our DFT code calculated the response to a field by perturbation theory in r²SCAN, on the structure from r²SCAN+rVV10."], "in_general": "Perturbation theory in the chosen functional, with no U, gives the electrons' response to a uniform field, with local fields and exchange and correlation. The structure and magnetic order stay the ground state's, so a difference between functionals is the electrons' alone. Against about 20 crystals' measurements, the mean permittivity in PBEsol was typically 10% high, in r²SCAN 4% high and in HSE06 2% off, more at narrow gaps. Our DFT code, or in a repeat VASP, gives the permittivity and the Born charges, and our own scripts impose the crystal's symmetry and the charges' sum rule, and take square roots for the indices."}, "notes": ["Our DFT code calculated the response to a field by perturbation theory in r²SCAN, on the structure from r²SCAN+rVV10."], "caution": "Some of these results are doubtful; see the notes after them.", "structure": {"cell": {"a": 6.199, "c": 12.415}, "sites": [["Cu", "4a", 0, 0, 0], ["In", "4b", 0, 0, 0.5], ["Te", "8d", 0.2156, 0.25, 0.125]], "relaxed_in": "r²SCAN+rVV10", "starting_structure": "a measured one from the Crystallography Open Database"}, "values": {"electronic_permittivity_in_r²SCAN": null, "refractive_index_in_r²SCAN": null, "birefringence_in_r²SCAN": null}, "notes_on_the_results": {"notes": ["This tool's values are printed only as calculated, and are too unsure to count as results. The response to a field didn't converge with the k-points. Our DFT code puts the error of ε∞ at 3.", "Electronic permittivity ε∞, with the ions held: 11.91 in the plane of a and b and 11.45 along c, with a mean of 11.76. Well below the gap and above the vibrations, the mean gives a refractive index of 3.429, and the birefringence is 0.068, with the lower index for a field along c.", "Born charges in e, as means over directions: Cu +0.84, In +2.75, Te −1.80 (principal values −2.49, −1.53 and −1.38)."]}, "run_times": {"this_calculation": ["Our DFT code, r²SCAN single point (8 atoms, 144 k-points): 19 s on 4 vCPUs (Intel Xeon).", "Our DFT code, r²SCAN DFPT permittivity and Born charges with their ground state (8 atoms, 144 k-points, 1,152-point k-mesh for the field's response in a reduced basis): 4.0 min on 16 vCPUs (Intel Xeon).", "Our DFT code, r²SCAN DFPT permittivity and Born charges with their ground state (8 atoms, 800 k-points, 1,600-point k-mesh for the field's response in a reduced basis): 13 min on 32 vCPUs (AMD EPYC).", "Together these used 8.2 vCPU-hours."]}}